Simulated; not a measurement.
{"formula": "In2MoO6", "space_group": "P4_2/mnm", "property": "infrared spectrum", "method": {"name": "r²SCAN, from the harmonic vibrations at Γ and the Born charges", "program": "dft", "known_error": "In our tests of r²SCAN on 200 measured infrared and Raman lines of 41 crystals, half of the frequencies were within 1.6% and nine in ten within 7%, soft ones worst, but no intensity was compared with a measurement."}, "notes": ["By symmetry, the optical modes are 4A1g + 2B1g + 4B2g + 6Eg, seen in Raman spectra alone; 4A2u + 8Eu, seen in infrared spectra alone; and A1u + 2A2g + 5B1u + B2u, seen in neither.", "Only a few kinds of bond are examined in naming a mode's motion, so it may also stretch others.", "The lines are at their harmonic, transverse frequencies. Stability away from Γ wasn't calculated. Intensities are areas, averaged over directions and for a mole of the formula as it's written. A relative one has the largest as 100, and is null where symmetry forbids the line. Brackets give the direction of the field that is absorbed. Only the main shares of the kinetic energy are given.", "The remaining notes are on the crystal's structure and ground state.", "The gap in r²SCAN is typically 20 to 30% too narrow, by our tests."], "caution": "Some of these results are doubtful; see the notes after them.", "structure": {"cell": {"a": 4.815, "c": 9.549}, "sites": [["In", "4e", 0, 0, 0.3354], ["Mo", "2a", 0, 0, 0], ["O", "4f", 0.2827, 0.2827, 0], ["O", "8j", 0.3118, 0.3118, 0.3505]], "relaxed_in": "r²SCAN", "starting_structure": "a calculated one from the Alexandria database"}, "values": {"infrared_active_lines": 12, "strongest_line_cm-1": 505, "its_intensity_km_per_mol": 3695, "total_intensity_km_per_mol": 14681, "highest_polar_longitudinal_frequency_cm-1": 754, "lines": [{"frequency_cm-1": 63, "symmetry": "Eu (⊥ c)", "relative_intensity": 0, "raman_active": false, "kinetic_energy": "In 56%, Mo 39%"}, {"frequency_cm-1": 92, "symmetry": "Eg", "relative_intensity": null, "raman_active": true, "kinetic_energy": "In 94%"}, {"frequency_cm-1": 111, "symmetry": "B1g", "relative_intensity": null, "raman_active": true, "kinetic_energy": "O 100%"}, {"frequency_cm-1": 123, "symmetry": "B1u", "relative_intensity": null, "raman_active": false, "kinetic_energy": "In 82%"}, {"frequency_cm-1": 148, "symmetry": "Eu (⊥ c)", "relative_intensity": 54, "raman_active": false, "kinetic_energy": "O 75%, In 23%"}, {"frequency_cm-1": 155, "symmetry": "Eg", "relative_intensity": null, "raman_active": true, "kinetic_energy": "In 86%"}, {"frequency_cm-1": 166, "symmetry": "A2g", "relative_intensity": null, "raman_active": false, "kinetic_energy": "O 100%"}, {"frequency_cm-1": 221, "symmetry": "A1g", "relative_intensity": null, "raman_active": true, "kinetic_energy": "In 99%"}, {"frequency_cm-1": 229, "symmetry": "A1u", "relative_intensity": null, "raman_active": false, "kinetic_energy": "O 100%"}, {"frequency_cm-1": 230, "symmetry": "B2g", "relative_intensity": null, "raman_active": true, "kinetic_energy": "In 93%"}, {"frequency_cm-1": 230, "symmetry": "Eu (⊥ c)", "relative_intensity": 16, "raman_active": false, "kinetic_energy": "O 59%, In 30%"}, {"frequency_cm-1": 233, "symmetry": "B1u", "relative_intensity": null, "raman_active": false, "kinetic_energy": "Mo 68%, O 23%"}, {"frequency_cm-1": 254, "symmetry": "A2u (∥ c)", "relative_intensity": 88, "raman_active": false, "kinetic_energy": "O 67%, In 32%"}, {"frequency_cm-1": 265, "symmetry": "Eg", "relative_intensity": null, "raman_active": true, "kinetic_energy": "O 91%"}, {"frequency_cm-1": 268, "symmetry": "Eu (⊥ c)", "relative_intensity": 52, "raman_active": false, "kinetic_energy": "Mo 70%, O 20%"}, {"frequency_cm-1": 292, "symmetry": "A2u (∥ c)", "relative_intensity": 41, "raman_active": false, "kinetic_energy": "Mo 73%"}, {"frequency_cm-1": 296, "symmetry": "B2u", "relative_intensity": null, "raman_active": false, "kinetic_energy": "O 100%"}, {"frequency_cm-1": 306, "symmetry": "Eu (⊥ c)", "relative_intensity": 1, "raman_active": false, "kinetic_energy": "Mo 46%, O 35%, In 20%"}, {"frequency_cm-1": 353, "symmetry": "Eg", "relative_intensity": null, "raman_active": true, "kinetic_energy": "O 93%"}, {"frequency_cm-1": 386, "symmetry": "Eu (⊥ c)", "relative_intensity": 0, "raman_active": false, "kinetic_energy": "O 93%"}, {"frequency_cm-1": 387, "symmetry": "B1g", "relative_intensity": null, "raman_active": true, "kinetic_energy": "O 100%"}, {"frequency_cm-1": 403, "symmetry": "A2g", "relative_intensity": null, "raman_active": false, "kinetic_energy": "O 100%"}, {"frequency_cm-1": 422, "symmetry": "B1u", "relative_intensity": null, "raman_active": false, "kinetic_energy": "O 93%"}, {"frequency_cm-1": 465, "symmetry": "A2u (∥ c)", "relative_intensity": 0, "raman_active": false, "kinetic_energy": "O 97%"}, {"frequency_cm-1": 468, "symmetry": "Eg", "relative_intensity": null, "raman_active": true, "kinetic_energy": "O 97%"}, {"frequency_cm-1": 482, "symmetry": "B1u", "relative_intensity": null, "raman_active": false, "kinetic_energy": "O 94%"}, {"frequency_cm-1": 505, "symmetry": "Eu (⊥ c)", "relative_intensity": 100, "raman_active": false, "kinetic_energy": "O 98%", "motion": "stretches Mo–O"}, {"frequency_cm-1": 517, "symmetry": "A1g", "relative_intensity": null, "raman_active": true, "kinetic_energy": "O 99%"}, {"frequency_cm-1": 521, "symmetry": "Eu (⊥ c)", "relative_intensity": 31, "raman_active": false, "kinetic_energy": "O 93%", "motion": "stretches Mo–O"}, {"frequency_cm-1": 561, "symmetry": "B2g", "relative_intensity": null, "raman_active": true, "kinetic_energy": "O 98%"}, {"frequency_cm-1": 570, "symmetry": "A1g", "relative_intensity": null, "raman_active": true, "kinetic_energy": "O 100%", "motion": "stretches Mo–O"}, {"frequency_cm-1": 576, "symmetry": "Eg", "relative_intensity": null, "raman_active": true, "kinetic_energy": "O 99%", "motion": "stretches Mo–O"}, {"frequency_cm-1": 592, "symmetry": "B2g", "relative_intensity": null, "raman_active": true, "kinetic_energy": "O 96%"}, {"frequency_cm-1": 617, "symmetry": "A2u (∥ c)", "relative_intensity": 15, "raman_active": false, "kinetic_energy": "O 98%"}, {"frequency_cm-1": 730, "symmetry": "B1u", "relative_intensity": null, "raman_active": false, "kinetic_energy": "O 83%, Mo 16%", "motion": "stretches Mo–O"}, {"frequency_cm-1": 805, "symmetry": "A1g", "relative_intensity": null, "raman_active": true, "kinetic_energy": "O 100%", "motion": "stretches Mo–O"}, {"frequency_cm-1": 811, "symmetry": "B2g", "relative_intensity": null, "raman_active": true, "kinetic_energy": "O 99%", "motion": "stretches Mo–O"}]}, "ground_state": {"method": "r²SCAN", "program": "dft", "energy_above_hull_meV_per_atom": 79, "magnetic_order": "none"}, "notes_on_the_results": {"notes": ["The second strongest line, at 254 cm⁻¹, is 88% as strong as the strongest, so a small error could make them change places.", "The Born charges, as means over directions and each element's atoms, are 3.97 for In, 8.75 for Mo and −2.78 for O. A line's dipole needn't follow from the mean Born charges, since their principal values run from −5.35 to −1.31 for O."]}, "run_times": {"this_property": ["r²SCAN DFPT Γ-point phonons, permittivity and Born charges with their ground state (18 atoms, 100 k-points, further k-points of its own for the field's response): 76 s on 16 vCPUs (AMD EPYC)."]}}